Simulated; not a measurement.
{"formula": "Cu2GeS3", "space_group": "Cmc2_1", "property": "orbital make-up of the electronic states", "method": {"name": "r²SCAN, with Löwdin's projections of the states", "program": "our DFT code", "known_error": "In our tests on 61 crystals, our DFT code and VASP agreed within 0.05 eV on a centre and 1 point on a share nine times in ten, but another choice of orbitals often changes a share by 10 to 60% of itself, and typically moves a centre by 0.1 eV, or by 0.3 for an early metal's d and 0.7 for a metal's p."}, "notes": ["Our DFT code projects the states on free atoms' orbitals, made orthogonal by Löwdin's method, and our own script averages over energy, so counts and shares are approximate.", "A shell's centre is the mean energy of the middle 80% of its filled states, over all its element's atoms, and its marks are the means around their 10% and 90% points. Its count includes its share of the bonds, so a formally empty shell has one too.", "Energies are from the valence-band top, and states are counted down to −12 eV, or −17 for Ge 4s, Ge 4p and S 3p. A shell may have gaps between its marks, so its centre is a mean and needn't be a level. Weight in a distant band can pull a mark far out, and the centre too.", "The shares of the highest filled and the lowest empty state are means over any states that are degenerate with them. Those within 0.3 eV can differ, since a flatter band nearby can outweigh that state.", "The rest of the states lies in shells that aren't named, such as most elements' outer s, or in no orbital, as between the atoms. At the lowest empty state it is so large that the named shells are a poor description. Most metals' empty p shells aren't projected on, so their neighbours' counts and shares take in part of that weight.", "The remaining notes are on the crystal's structure and ground state.", "r²SCAN puts Cu's and Ag's filled d levels too high, so such a compound's gap is typically 0.6 to 1.1 eV too narrow, and can close."], "values": {"filled_shells": {"Cu 3d": {"electrons_per_atom": 9.7, "centre_eV": -2.04, "lower_mark_eV": -4.1, "upper_mark_eV": -0.9}, "Ge 4s": {"electrons_per_atom": 1.3, "centre_eV": -10.86, "lower_mark_eV": -15.8, "upper_mark_eV": -5.1}, "Ge 4p": {"electrons_per_atom": 2.2, "centre_eV": null, "lower_mark_eV": null, "upper_mark_eV": -2.2}, "S 3p": {"electrons_per_atom": 4.7, "centre_eV": -4.47, "lower_mark_eV": -7.1, "upper_mark_eV": -1.0}}, "shares_within_0.3_eV_of_the_valence_band_top_percent": {"Cu 3d": 50, "S 3p": 44, "Ge 4p": 2, "the rest": 4}, "shares_within_0.3_eV_of_the_conduction_band_bottom_percent": {"S 3p": 40, "Ge 4s": 23, "Ge 4p": 11, "Cu 3d": 9, "the rest": 17}, "shares_of_the_highest_filled_state_percent": {"S 3p": 48, "Cu 3d": 46, "Ge 4p": 2, "Ge 4s": 1, "the rest": 3}, "shares_of_the_lowest_empty_state_percent": {"S 3p": 28, "Ge 4s": 24, "Ge 4p": 3, "Cu 3d": 2, "the rest": 42}}, "structure": {"cell": {"a": 11.091, "b": 6.436, "c": 6.15}, "sites": [["Cu", "8b", 0.1643, 0.1651, 0], ["Ge", "4a", 0, 0.3259, 0.476], ["S", "4a", 0, 0.333, 0.8579], ["S", "8b", 0.1668, 0.1692, 0.3702]], "relaxed_in": "r²SCAN", "starting_structure": "a calculated one from the Open Quantum Materials Database"}, "ground_state": {"method": "r²SCAN", "program": "our DFT code", "energy_above_hull_meV_per_atom": 16, "magnetic_order": "none"}, "notes_on_the_results": {"notes": ["Part of Ge 4p lies far down, among the s bands, which pull its lower mark down to −14.5 eV, and can pull its centre too, which comes out at −7.28 eV, so neither is given as a value.", "The remaining notes are on the crystal's structure and ground state.", "Another structure of this formula, one from the Materials Project in space group Cc, lies 7 meV per atom below the crystal."]}, "run_times": {"this_property": ["Our DFT code, r²SCAN single point with density of states (12 atoms, 180 k-points, 900-point k-mesh for the density of states): 30 s on 16 vCPUs (AMD EPYC)."]}}